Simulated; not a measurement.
{"formula": "La3PdAl3Ge2", "space_group": "P-62m", "property": "optical response and colour of a metal", "method": {"name": "r²SCAN", "program": "dft", "known_error": "In our tests on 21 metals, its reflectance near 633 nm missed the measured one by 4 percentage points in the median, but by 19 to 28 in copper, TiN and AuAl₂, and in an earlier test by 38 in VN."}, "notes": ["The spectrum is that of independent particles, without local fields or spin–orbit coupling. The free electrons' damping isn't calculated, but taken as 0.1 eV. The transitions between bands are smeared by 0.1 eV, and their lifetimes, which would smooth peaks and dips, are left out.", "A reflectance is a flat surface's at normal incidence, and the colour is that of its mirror reflection in daylight. They and ε are means over polarisations. The film is free-standing and has that mean ε, and the sunlight is AM1.5G. The sphere is far smaller than the wavelength, and a value for a range is a mean over photon energy.", "r²SCAN misplaces the f levels of La, so the transitions from or to them are unreliable.", "The lowest plasmon is taken as the first energy at which ε₁ rises through zero with an ε₂ under 2, or under 5 if that zero is sharp. The strongest peak of energy loss can lie far higher. Over 8 eV ε₁ often grazes zero, so the plasmon can be many eV wide, and another zero could have counted. Its energy hasn't been tested against measurement."], "values": {"unscreened_plasma_energy_of_free_electrons_eV": 2.65, "least_unscreened_plasma_energy_over_polarisations_eV": 2.53, "polarisation_of_plasmon_and_onset": "none, as they are those of the mean ε", "lowest_plasmon_eV": 13.64, "interband_onset_eV": null, "reflectance_percent": {"450 nm": 51, "550 nm": 55, "633 nm": 55, "650 nm": 54}, "permittivity_at_633_nm": {"ε1": 5.4, "ε2": 27}, "interband_ε2": {"0.5 eV": 22, "0.75 eV": 13, "1 eV": 27, "1.25 eV": 26, "1.5 eV": 26, "2 eV": 27, "3 eV": 16, "5 eV": 8.3}, "colour_CIELAB": {"L*": 79, "a*": 0, "b*": 2, "C*": 2}, "sunlight_absorbed_by_an_opaque_piece_percent": 46, "daylight_through_a_10_nm_film_percent": 19, "width_of_hyperbolic_range_eV": 0.0, "absorption_of_a_small_sphere_in_water_um2_per_um3": {"400 to 700 nm": 13, "700 to 1350 nm": 3.8}, "mean_interband_ε2_from_800_to_2500_nm": 22}, "structure": {"cell": {"a": 7.316, "c": 4.437}, "sites": [["La", "3f", 0.4126, 0, 0], ["Pd", "1a", 0, 0, 0], ["Al", "3g", 0.7788, 0, 0.5], ["Ge", "2d", "1/3", "2/3", 0.5]], "relaxed_in": "r²SCAN", "starting_structure": "a calculated one from the Alexandria database"}, "ground_state": {"method": "r²SCAN", "program": "dft", "energy_above_hull_meV_per_atom": 51, "magnetic_order": "none"}, "notes_on_the_results": {"notes": ["The free electrons' plasma energy is 2.65 eV (2.7 across c and 2.5 along c). The mean ε₁ first rises through zero at 0.60 eV, but with an ε₂ of 20 that is too damped to count as a plasmon. The lowest zero that is sharp, or has little loss, is the plasmon at 13.64 eV.", "Up to 8 eV, the mean ε₂ of the transitions between bands has a local peak of 29 at 1.6 eV. It is already over 1 at 0.3 eV, the lowest energy that is looked at, so no onset is given. A clear window, in which it stays under 1 just above the plasmon, is looked for only where the plasmon lies under 5 eV.", "At 633 nm, by axis, ε is 5.9 + 32i across c and 4.5 + 17i along c. Depending on the polarisation, it reflects 59% across c and 47% along c, a contrast of 12 points.", "The absorption of a small sphere of it in water has no strong, clear peak between 0.5 and 5 eV, but rises to 62 μm² per μm³ by 5 eV. The sphere's plasmon needs ε₁ near −3.5 and a small ε₂.", "From 2.11 eV to 3.84 eV, ε₁ is negative for one polarisation and positive for another, and that is the widest of several such stretches. But to count as hyperbolic it has to be larger in size than ε₂ in both, and no such range is 0.05 eV wide. Within that stretch it comes nearest at 3.04 eV, where ε is −3.5 + 16i across c and 2.8 + 15i along c."]}, "run_times": {"this_property": ["r²SCAN single point with independent-particle optics (9 atoms, 360 k-points, 145 bands, k·p interpolation between the k-points): 90 s on 4 vCPUs (AMD EPYC)."]}}